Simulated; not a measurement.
{"formula": "AgZnGaS3", "space_group": "Cm", "property": "point defect", "of": {"defect": "Sr on Ag's site"}, "method": {"name": "r²SCAN supercell at one k-point, searched from several starting structures in PBEsol, corrected for its size, and set against HSE06's band edges", "program": "VASP 6.6.1, with our DFT code for the band edges and the permittivity, and pydefect 0.10.1 for the correction"}, "notes": ["Charges from +1 to −1 were calculated, in a supercell of 48 atoms whose images lie 9.5 Å apart. There, at one mean-value k-point, away from Γ, VASP relaxed twelve defect structures with PBEsol, and then, with r²SCAN, the best at each charge that the defect held. A relaxation stops, often at its first step in the second functional, once it is predicted to gain under 4 meV more in the first or 8 meV in the second, and that gain is counted. One that runs out of steps may have up to 50 meV left. The size correction (after Kumagai and Oba) uses a static permittivity of 8.6 to 9.4 by axis.", "Only the nearest neighbours are listed, so longer bonds may be left out.", "The remaining notes are on the crystal's structure and ground state.", "r²SCAN puts Cu's and Ag's filled d levels too high, so such a compound's gap is typically 0.6 to 1.1 eV too narrow, and can close."], "structure": {"cell": {"a": 12.933, "b": 3.798, "c": 5.666, "beta": 115.86}, "sites": [["Ag", "2a", 0, 0, 0], ["Zn", "2a", 0.3326, 0, 0.3155], ["Ga", "2a", 0.6638, 0, 0.6643], ["S", "2a", 0.1777, 0, 0.4378], ["S", "2a", 0.4986, 0, 0.6981], ["S", "2a", 0.8182, 0, 0.0662]], "relaxed_in": "r²SCAN", "starting_structure": "a calculated one, made by putting other elements into a structure from the Materials Project or the Crystallography Open Database and relaxing it with the learned potential PET-OMat"}, "values": {"host_band_gap_eV": 1.93, "stable_charges": [1, 0], "transition_levels": [{"charges": "+1/0", "above_valence_band_eV": 1.9, "below_conduction_band_eV": 0.03, "kind": "shallow donor"}], "formation_energy_with_fermi_level_at_valence_band_top_eV": {"+1": 0.76, "0": 2.66, "-1": 5.13}, "formation_energy_with_fermi_level_in_mid_gap_eV": 1.73, "growth_for_these_energies": {"favours_the_defect": "most", "chemical_potentials_from_elements_at_0_K_eV": {"Sr": -4.58, "Ag": 0.0}, "in_equilibrium_with": ["the phases into which the crystal would decompose, in its place", "elemental Ag", "solid AgGaS₂ from the Materials Project", "solid SrGa₂S₄ from the Materials Project"]}}, "ground_state": {"method": "r²SCAN", "program": "our DFT code", "energy_above_hull_meV_per_atom": 22, "magnetic_order": "none"}, "notes_on_the_results": {"notes": ["Aligned by the mean electrostatic potential, HSE06's valence-band top lies 0.47 eV below r²SCAN's, and its conduction-band bottom 0.21 eV above r²SCAN's, whose gap is 1.25 eV with the supercell's settings. Unless it is said below, a deep level stays put while those edges move, so its depth changes by that edge's shift.", "The level (+1/0) is shallow: no deeper state of its electron was found by a search that began in PBEsol, and a hydrogen-like model with a calculated band mass of 0.2 free-electron masses binds it by roughly 0.034 eV. No negative state was found to be stable in the gap (though the crossing (+1/−1) lies only 0.25 eV inside the conduction band).", "At a charge of +1, it has 4 S at 2.76 to 2.80 Å, where Ag had 4 S at 2.55 Å.", "At a charge of −1 it or the atoms near it can rearrange, but the best such structure that was found misses being stable by 0.54 eV where it comes nearest: it has 5 S at 2.77 to 3.14 Å, where Ag had 4 S at 2.55 Å, and lies 0.5 Å off the site, and one S atom has moved 1.3 Å towards the defect's site.", "These energies put the crystal 22 meV per atom above its competing phases of other formulas, which is within the functional's error, so it is taken as level with them, which narrows the chemical potentials' range or fixes them."], "on_the_method": {"known_error": "Twenty donors' levels were 0.15 eV from measured ones on average, but the seven deeper than 0.1 eV were 0.4 off and the worst 1.4; formation energies were 0.5 eV off for Schottky and Frenkel pairs, nearly all in halides, and a like calculation of neutral oxygen vacancies was 0.8 eV off."}}, "run_times": {"this_property": ["Our DFT code, r²SCAN single point (6 atoms, 64 k-points): 4 s on 4 vCPUs (AMD EPYC 9R45).", "Our DFT code, HSE06 single point with band energies (6 atoms, 135 k-points, bands at 1 k-point): 69 s on 16 vCPUs (Intel Xeon).", "Our DFT code, r²SCAN single point with band energies (6 atoms, 135 k-points, bands at 4 k-points): 13 s on 4 vCPUs (Intel Xeon).", "Our DFT code, r²SCAN DFPT Γ-point phonons, permittivity and Born charges with their ground state (6 atoms, 200 k-points, 1,372-point k-mesh for the density and further k-points of its own for the field's response): 49 s on 16 vCPUs (AMD EPYC).", "pydefect, finite-size charge corrections, 14 runs: 1 to 3 s each on 4 vCPUs (AMD EPYC), summing to 27 s.", "Its runs, timed or not, include those on the perfect crystal, and any on an element, but not those behind its hull of competing phases."]}}